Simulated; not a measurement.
{"formula": "ZrPN3", "space_group": "C2/c", "property": "phonon spectrum", "method": {"name": "harmonic phonons by finite displacements in r²SCAN", "program": "The DFT code for the forces and phonopy 4.13 for the interpolation, with our own scripts for the force constants and sums", "known_error": "In our tests of r²SCAN on insulators without moments, the highest optical frequency at Γ, without any longitudinal shift, was typically 1.3% from the measured one (91 crystals) and the entropy at 298 K 1.2% (62), with nine in ten within about 6 and 4%, but one soft polar mode was 30% too low."}, "notes": ["The force constants are from frozen waves at 6 distinct wavevectors, on a superlattice that is at least 10 Å across.", "The LO–TO splitting is from Born charges and ε∞ found by perturbation theory with r²SCAN.", "The optical frequencies at Γ are without the shift of the longitudinal modes.", "The sums over the modes are given whether or not the crystal survives to each temperature, and leave out anharmonicity and thermal expansion.", "An instability between the calculated wavevectors could be missed, as could a weak one to a uniform strain.", "The Debye temperature is that of a Debye spectrum with the same mean frequency, and can lie far from the usual one, which rests on the sound waves.", "The dispersion's lines are in the reciprocal axes of the conventional cell, and run from Γ up to the wave that doubles the primitive cell. A point with * is interpolated, which is least sure for the lowest branches, and can make a real mode imaginary. At ζ = 0 the longitudinal modes have their shift for that direction.", "Wavevectors q are in the reciprocal axes of the conventional cell.", "The remaining notes are on the crystal's structure and ground state.", "The gap in r²SCAN is typically 20 to 30% too narrow, by our tests."], "structure": {"cell": {"a": 9.821, "b": 8.862, "c": 5.261, "beta": 105.36}, "sites": [["Zr", "4e", 0, 0.1034, 0.25], ["Zr", "4e", 0, 0.6739, 0.25], ["P", "8f", 0.2097, 0.4079, 0.2533], ["N", "8f", 0.1211, 0.1043, 0.6561], ["N", "8f", 0.1285, 0.2578, 0.1343], ["N", "8f", 0.1435, 0.4698, 0.5002]], "relaxed_in": "r²SCAN", "starting_structure": "a calculated one from the Alexandria database"}, "values": {"has_imaginary_modes": false, "highest_frequency_cm-1": 1185, "optical_frequencies_at_gamma_cm-1": [98, 116, 135, 154, 174, 182, 196, 205, 225, 237, 238, 243, 265, 266, 296, 319, 332, 357, 358, 359, 382, 403, 404, 408, 416, 423, 448, 460, 464, 484, 518, 548, 552, 554, 575, 590, 607, 619, 646, 648, 648, 663, 675, 686, 707, 852, 866, 917, 938, 949, 959, 989, 1009, 1049, 1066, 1091, 1093], "highest_longitudinal_frequency_at_gamma_cm-1": 1149, "frequencies_at_zone_boundary_cm-1": {"q = (1/2, 1/2, 1/2)": [94, 109, 122, 129, 138, 139, 154, 160, 217, 222, 245, 246, 263, 276, 283, 293, 319, 333, 338, 344, 345, 350, 352, 358, 375, 382, 384, 406, 430, 437, 452, 468, 513, 528, 536, 541, 553, 554, 577, 581, 614, 639, 651, 659, 675, 699, 724, 727, 899, 900, 919, 932, 971, 973, 996, 1010, 1051, 1063, 1089, 1106], "q = (1/2, 1/2, 0)": [97, 105, 109, 117, 124, 129, 154, 176, 179, 189, 210, 219, 226, 234, 263, 279, 291, 296, 340, 348, 353, 363, 370, 375, 394, 399, 407, 407, 439, 440, 462, 464, 502, 528, 536, 564, 566, 578, 590, 605, 612, 617, 643, 659, 683, 684, 687, 715, 856, 866, 925, 928, 973, 977, 1018, 1026, 1054, 1060, 1088, 1156], "q = (0, 0, 1/2)": [100, 100, 105, 105, 127, 127, 157, 157, 220, 220, 244, 244, 267, 267, 279, 279, 316, 316, 325, 325, 351, 351, 361, 361, 374, 374, 393, 393, 436, 436, 473, 473, 508, 508, 537, 537, 555, 555, 589, 589, 639, 639, 655, 655, 703, 703, 714, 714, 907, 907, 913, 913, 986, 986, 1000, 1000, 1061, 1061, 1078, 1078], "q = (1, 0, 0)": [105, 106, 106, 117, 123, 160, 173, 176, 186, 192, 212, 224, 225, 241, 261, 272, 295, 312, 356, 361, 364, 364, 365, 381, 395, 403, 410, 414, 419, 420, 451, 470, 482, 520, 528, 575, 578, 581, 582, 598, 601, 615, 632, 660, 677, 678, 711, 722, 856, 867, 920, 952, 969, 975, 981, 1049, 1061, 1062, 1067, 1185], "q = (1, 0, 1/2)": [111, 111, 132, 132, 153, 153, 155, 155, 208, 208, 259, 259, 271, 271, 294, 294, 326, 326, 334, 334, 351, 351, 374, 374, 378, 378, 400, 400, 428, 428, 447, 447, 525, 525, 533, 533, 560, 560, 594, 594, 605, 605, 646, 646, 677, 677, 733, 733, 904, 904, 908, 908, 985, 985, 1008, 1008, 1058, 1058, 1103, 1103]}, "dispersion_cm-1": {"(ζ, 0, 0)": {"ζ = 0": [0, 0, 0, 98, 116, 135, 154, 175, 182, 196, 205, 225, 237, 239, 243, 265, 286, 296, 324, 332, 357, 358, 374, 382, 404, 408, 416, 423, 435, 448, 460, 464, 504, 518, 548, 553, 554, 575, 590, 608, 619, 646, 648, 648, 675, 684, 686, 707, 857, 866, 917, 938, 959, 989, 1009, 1049, 1052, 1091, 1093, 1149], "ζ = 1/2*": [74, 79, 106, 116, 125, 141, 167, 176, 180, 192, 208, 213, 215, 238, 260, 278, 281, 298, 340, 350, 351, 353, 381, 384, 400, 407, 413, 414, 428, 441, 459, 478, 489, 524, 528, 562, 565, 572, 592, 604, 614, 622, 641, 653, 674, 684, 703, 714, 857, 866, 925, 929, 971, 984, 996, 1051, 1056, 1070, 1079, 1169], "ζ = 1": [105, 106, 106, 117, 123, 160, 173, 176, 186, 192, 212, 224, 225, 241, 261, 272, 295, 312, 356, 361, 364, 364, 365, 381, 395, 403, 410, 414, 419, 420, 451, 470, 482, 520, 528, 575, 578, 581, 582, 598, 601, 615, 632, 660, 677, 678, 711, 722, 856, 867, 920, 952, 969, 975, 981, 1049, 1061, 1062, 1067, 1185]}, "(0, ζ, 0)": {"ζ = 0": [0, 0, 0, 98, 116, 135, 154, 174, 182, 197, 205, 225, 237, 238, 265, 266, 285, 296, 319, 332, 358, 359, 382, 394, 403, 404, 409, 416, 423, 459, 460, 465, 484, 518, 552, 554, 575, 590, 601, 607, 638, 646, 648, 657, 663, 679, 686, 707, 852, 866, 917, 949, 959, 984, 989, 1009, 1049, 1066, 1093, 1140], "ζ = 1/2*": [85, 92, 114, 119, 120, 135, 152, 171, 183, 185, 213, 217, 229, 233, 266, 286, 288, 311, 338, 352, 355, 357, 378, 386, 395, 396, 405, 407, 433, 437, 442, 467, 501, 530, 536, 564, 571, 578, 586, 606, 606, 624, 654, 667, 671, 680, 693, 717, 854, 866, 919, 950, 966, 976, 985, 1031, 1051, 1063, 1085, 1159], "ζ = 1": [105, 106, 106, 117, 123, 160, 173, 176, 186, 192, 212, 224, 225, 241, 261, 272, 295, 312, 356, 361, 364, 364, 365, 381, 395, 403, 410, 414, 419, 420, 451, 470, 482, 520, 528, 575, 578, 581, 582, 598, 601, 615, 632, 660, 677, 678, 711, 722, 856, 867, 920, 952, 969, 975, 981, 1049, 1061, 1062, 1067, 1185]}, "(0, 0, ζ)": {"ζ = 0": [0, 0, 0, 98, 116, 136, 154, 182, 196, 204, 205, 225, 237, 240, 243, 265, 266, 296, 325, 332, 357, 358, 367, 382, 404, 408, 413, 416, 423, 448, 460, 464, 518, 524, 548, 554, 575, 590, 602, 619, 646, 648, 648, 660, 675, 686, 692, 707, 866, 885, 917, 938, 959, 989, 1009, 1014, 1049, 1074, 1091, 1093], "ζ = 1/4*": [63, 75, 105, 116, 122, 143, 164, 164, 194, 200, 231, 240, 249, 254, 266, 267, 277, 313, 326, 330, 331, 353, 368, 370, 392, 393, 394, 414, 438, 445, 447, 480, 511, 529, 537, 564, 568, 580, 586, 601, 609, 645, 652, 657, 692, 700, 704, 718, 882, 894, 918, 931, 969, 991, 998, 1015, 1053, 1070, 1084, 1085], "ζ = 1/2": [100, 100, 105, 105, 127, 127, 157, 157, 220, 220, 244, 244, 267, 267, 279, 279, 316, 316, 325, 325, 351, 351, 361, 361, 374, 374, 393, 393, 436, 436, 473, 473, 508, 508, 537, 537, 555, 555, 589, 589, 639, 639, 655, 655, 703, 703, 714, 714, 907, 907, 913, 913, 986, 986, 1000, 1000, 1061, 1061, 1078, 1078]}}, "density_of_states": {"bin_width_cm-1": 100, "percent_of_modes": [2, 13, 13, 16, 10, 12, 11, 3, 3, 8, 7, 1]}, "mean_frequency_cm-1": 512, "mean_frequency_by_element_cm-1": {"Zr": 205, "P": 553, "N": 601}, "debye_temperature_of_the_mean_frequency_K": 983, "widest_gap_cm-1": 113, "branch_groups": [{"branches": 48, "range_cm-1": [0, 739], "kinetic_energy_percent": {"N": 55, "Zr": 25, "P": 20}}, {"branches": 12, "range_cm-1": [852, 1185], "kinetic_energy_percent": {"N": 81, "P": 19}}], "zero_point_energy_meV_per_atom": 95.3, "vibrational_free_energy_meV_per_atom": {"50 K": 95, "100 K": 94, "200 K": 89, "298 K": 78, "600 K": 14, "1000 K": -122}, "vibrational_entropy_J_per_K_mol_atoms": {"50 K": 0.6, "100 K": 2.6, "200 K": 8.0, "298 K": 13.4, "600 K": 26.6, "1000 K": 38.1}, "isochoric_heat_capacity_J_per_K_mol_atoms": {"50 K": 1.5, "100 K": 4.9, "200 K": 11.3, "298 K": 15.6, "600 K": 21.5, "1000 K": 23.5}, "isochoric_specific_heat_at_298_K_J_per_g_K": 0.475, "mean_on_site_force_constant_N_per_m": {"Zr": 301, "P": 691, "N": 360}, "rms_displacement_along_one_axis_at_298_K_Å": {"Zr": 0.063, "P": 0.052, "N": 0.066}, "rms_displacement_along_one_axis_at_0_K_Å": {"Zr": 0.034, "P": 0.037, "N": 0.051}, "rms_displacement_by_axis_at_298_K_Å": {"Zr": {"a": 0.073, "b": 0.059, "c": 0.058}, "P": {"a": 0.05, "b": 0.056, "c": 0.052}, "N": {"a": 0.064, "b": 0.07, "c": 0.066}}}, "ground_state": {"method": "r²SCAN", "program": "dft", "energy_above_hull_meV_per_atom": 0, "magnetic_order": "none"}, "notes_on_the_results": {"notes": ["The zone's boundary is listed only where a wave doubles the cell. The softest mode there has 84% of its kinetic energy on Zr. Zr moves furthest."]}, "run_times": {"this_property": ["r²SCAN single point (20 atoms, 96 k-points): 18 s on 4 vCPUs (AMD EPYC).", "r²SCAN single point, 138 runs: from 8 s (20 atoms, 96 k-points) to 32 s (40 atoms, 48 k-points) on 16 vCPUs (AMD EPYC), summing to 45 min.", "r²SCAN DFPT permittivity and Born charges with their ground state (20 atoms, 75 k-points, further k-points of its own for the field's response): 18 s on 16 vCPUs (AMD EPYC).", "phonopy, phonon spectrum and thermal properties from given force constants (20 atoms): 15 s on 4 vCPUs (Intel Xeon).", "phonopy, phonon density of states from given force constants (20 atoms): 5 s on 4 vCPUs (Intel Xeon).", "phonopy, phonon dispersion from given force constants (20 atoms): 2 s on 4 vCPUs (Intel Xeon).", "Together these used 12 vCPU-hours."]}}